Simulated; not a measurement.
{"formula": "LiTlSn2Br6", "space_group": "R3", "property": "refractive index and optical absorption", "method": {"name": "r²SCAN+rVV10 by independent particles, moved to HSE06's gap, without excitons, local fields, phonons or spin–orbit coupling", "program": "dft", "known_error": "In our tests on 54 crystals with direct gaps over 1.2 eV, it missed the refractive index measured below the gap by 3% on average, while Abbe numbers were about a quarter too high, and absorption near the edge was often only half the measured."}, "notes": ["If p, d or f levels of Tl form a band edge, spin–orbit coupling mixes them, which can shrink the spread between polarisations.", "The onsets share the error of HSE06's gap. In our tests on 56 compounds of Tl, Pb or Bi, HSE06 without spin–orbit coupling missed the measured gap by 0.5 eV on average, and was usually too wide.", "If this is a halide perovskite, its gap with the coupling is far too narrow: in our tests by 0.5 eV with germanium, and in static cubic cells by 1.1 to 2.1 with tin and 1.5 with lead.", "The remaining notes are on the crystal's structure and ground state.", "Without spin–orbit coupling, the gap in r²SCAN+rVV10 of a halide of Tl or Pb is typically about 10% too narrow.", "With spin–orbit coupling a gap in r²SCAN+rVV10 is usually too narrow, so it needn't be nearer the real one than the gap without."], "caution": "Some of these results are doubtful; see the notes after them.", "values": {"refractive_index_at_long_wavelengths": 2.24, "electronic_permittivity": 5.0, "refractive_index_at_589_nm": 2.43, "refractive_index_at_589_nm_by_polarisation": {"across c": 2.42, "along c": 2.46}, "birefringence_at_long_wavelengths": 0.019, "birefringence_at_589_nm": 0.046, "abbe_number": null, "onset_of_direct_absorption_at_1_per_μm_eV": 2.49, "onset_above_band_gap_eV": 0.12, "onset_of_direct_absorption_at_10_per_μm_eV": 3.16, "direct_absorption_at_589_nm_per_μm": 0, "efficiency_of_an_ideal_solar_cell_0.5_μm_thick_by_direct_absorption_percent": 12.8}, "structure": {"cell": {"a": 7.321, "c": 21.119}, "sites": [["Li", "3a", 0, 0, 0], ["Tl", "3a", 0, 0, 0.4858], ["Sn", "3a", 0, 0, 0.189], ["Sn", "3a", 0, 0, 0.6717], ["Br", "9b", 0.0253, 0.3228, 0.9229], ["Br", "9b", 0.0533, 0.71, 0.7437]], "relaxed_in": "r²SCAN+rVV10", "starting_structure": "a calculated one from the Alexandria database"}, "ground_state": {"method": "r²SCAN+rVV10", "program": "dft", "energy_above_hull_meV_per_atom": 72, "magnetic_order": "none"}, "notes_on_the_results": {"notes": ["Every transition is moved up by 0.35 eV, which makes the least direct gap 2.37 eV, as in HSE06. That is also its band gap.", "The transition across r²SCAN+rVV10's least direct gap, at Γ, is allowed: its Kane energy 2|p|²/m is 1.57 eV, as a mean over polarisations (0.00 across c and 4.7 along c).", "Some polarisation reaches 1 per μm at 2.39 eV, and at 2.53 eV all of them do, a spread of 0.14 eV. By axis, it is first reached at 2.53 eV across c and 2.39 eV along c.", "Up to 9 eV, the mean ε₂, smoothed by 0.1 eV, has peaks of 4.5 at 3.7 eV and 7.4 at 5.6 eV.", "The mean index rises by 0.2587 from 656 to 486 nm, for an Abbe number of 5.5, which doesn't count, since the crystal absorbs at or near those wavelengths.", "Sunlight (AM1.5G) offers 8.0 mA/cm² above the band gap of 2.37 eV, of which a film 500 nm thick on a mirror, with no reflection at its front, absorbs 6.8. With only the radiative loss of a perfect absorber with that gap, a film's efficiency would be 12.8%.", "Spin–orbit coupling, which is left out, narrows the least direct gap by 0.14 eV, and may move the onsets by as much."]}, "run_times": {"this_property": ["HSE06 single point with band energies (10 atoms, 32 k-points, bands at 1 k-point): 27 s on 16 vCPUs (Intel Xeon).", "r²SCAN+rVV10 single point with independent-particle optics (10 atoms, 4×4×4 k-mesh, 100 bands, k·p interpolation between the k-points): 65 s on 4 vCPUs (Intel Xeon).", "r²SCAN+rVV10 single point with independent-particle optics (10 atoms, 4×4×4 k-mesh, 1 k-point for the optics, 20 empty bands): 69 s on 4 vCPUs (Intel Xeon).", "Together these used 16 vCPU-minutes."]}}